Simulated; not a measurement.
{"formula": "RaPbSi2O6", "space_group": "Cmcm", "property": "refractive index and optical absorption", "method": {"name": "r²SCAN by independent particles, moved to HSE06's gap, without excitons, local fields, phonons or spin–orbit coupling", "program": "dft", "known_error": "In our tests on 54 crystals with direct gaps over 1.2 eV, it missed the refractive index measured below the gap by 3% on average, while Abbe numbers were about a quarter too high, and absorption near the edge was often only half the measured."}, "notes": ["If p, d or f levels of Pb form a band edge, spin–orbit coupling mixes them, which can brighten a weak or forbidden transition, though not one that parity forbids, and can shrink the spread between polarisations.", "The onsets share the error of HSE06's gap. In our tests on 56 compounds of Tl, Pb or Bi, HSE06 without spin–orbit coupling missed the measured gap by 0.5 eV on average, and was usually too wide.", "Coordinates of k are in the reciprocal axes of the conventional cell.", "The remaining notes are on the crystal's structure and ground state.", "Nearly all the compounds of Ra from which the hull is built are copies of like elements' compounds, so a missing competing phase is likelier than usual.", "The gap in r²SCAN is typically 20 to 30% too narrow, by our tests.", "With spin–orbit coupling a gap in r²SCAN is usually too narrow, so it needn't be nearer the real one than the gap without."], "caution": "Some of these results are doubtful; see the notes after them.", "structure": {"cell": {"a": 5.562, "b": 15.816, "c": 7.363}, "sites": [["Ra", "4c", 0, 0.2813, 0.25], ["Pb", "4c", 0, 0.5735, 0.25], ["Si", "8f", 0, 0.102, 0.5301], ["O", "4a", 0, 0, 0], ["O", "4c", 0, 0.8791, 0.25], ["O", "16h", 0.241, 0.1443, 0.05]], "relaxed_in": "r²SCAN", "starting_structure": "a guess, made by putting other elements into another crystal's structure, with its cell estimated from like compounds, by learned potentials and a fit to DFT's volumes"}, "values": {"refractive_index_at_long_wavelengths": 1.77, "electronic_permittivity": 3.13, "refractive_index_at_589_nm": 1.8, "refractive_index_at_589_nm_by_polarisation": {"along a": 1.81, "along b": 1.78, "along c": 1.81}, "birefringence_at_long_wavelengths": 0.027, "birefringence_at_589_nm": 0.028, "abbe_number": 41, "onset_of_direct_absorption_at_1_per_μm_eV": 5.8, "onset_above_band_gap_eV": 0.73, "onset_of_direct_absorption_at_10_per_μm_eV": 5.92, "direct_absorption_at_589_nm_per_μm": 0, "efficiency_of_an_ideal_solar_cell_0.5_μm_thick_by_direct_absorption_percent": 0.0}, "ground_state": {"method": "r²SCAN", "program": "dft", "energy_above_hull_meV_per_atom": 0, "magnetic_order": "none"}, "notes_on_the_results": {"notes": ["Every transition is moved up by 1.01 eV, which makes the least direct gap 5.52 eV, as in HSE06. The band gap in HSE06 is 5.07 eV, and without phonons nothing is absorbed between the two.", "The transition across r²SCAN's least direct gap, at a point near k = (0, 1, 0.33), is weak: its Kane energy 2|p|²/m is 0.11 eV, as a mean over polarisations (0.33 along a, 0.00 along b and 0.00 along c). The first transition at that point whose mean Kane energy is 1 eV or more lies 0.48 eV higher.", "Some polarisation reaches 1 per μm at 5.60 eV, and at 5.84 eV all of them do, a spread of 0.24 eV. By axis, it is first reached at 5.60 eV along a, 5.80 eV along b and 5.84 eV along c.", "Up to 13 eV, the mean ε₂, smoothed by 0.1 eV, has peaks of 3.1 at 6.2 eV, 2.6 at 8.0 eV, 3.0 at 10.4 eV and 2.9 at 11.8 eV.", "Spin–orbit coupling, which is left out, narrows the least direct gap by 0.25 eV, and may move the onsets by as much."]}, "run_times": {"this_property": ["HSE06 single point with band energies (20 atoms, 36 k-points, bands at 4 k-points): 39 s on 32 vCPUs (Intel Xeon).", "r²SCAN single point with independent-particle optics, 2 runs (20 atoms, 48 k-points): 41 s (1 k-point for the optics, 51 empty bands) and 13 min (77 empty bands, k·p interpolation between the k-points) on 4 vCPUs (Intel Xeon).", "Together these used 75 vCPU-minutes."]}}